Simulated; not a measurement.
{"formula": "In2Ru2O7", "space_group": "Fd-3m", "property": "refractive index and optical absorption", "method": {"name": "r²SCAN by independent particles, moved to HSE06's gap, without excitons, local fields, phonons or spin–orbit coupling", "program": "dft", "known_error": "We have no test on magnets, and in our tests on 54 other crystals with direct gaps over 1.2 eV, it missed the refractive index measured below the gap by 3% on average."}, "notes": ["Spin–orbit coupling, which is left out, may change the gap and this spectrum.", "The onsets share the error of HSE06's gap. In our one test on a magnet of a 4d or 5d metal HSE06's gap was about 2 eV wider than the measured one, and in 44 magnetic insulators of 3d metals it missed by 0.7 eV on average.", "The remaining notes are on the crystal's structure and ground state.", "r²SCAN can choose the wrong magnetic order, or give one to a crystal that really has none."], "caution": "Some of these results are doubtful; see the notes after them.", "values": {"refractive_index_at_long_wavelengths": 2.74, "electronic_permittivity": 7.48, "refractive_index_at_589_nm": 3.61, "abbe_number": null, "onset_of_direct_absorption_at_1_per_μm_eV": 1.91, "onset_above_band_gap_eV": 0.32, "onset_of_direct_absorption_at_10_per_μm_eV": 2.11, "direct_absorption_at_589_nm_per_μm": 9.6, "efficiency_of_an_ideal_solar_cell_0.5_μm_thick_by_direct_absorption_percent": 19.4}, "structure": {"origin_choice": 2, "cell": {"a": 9.99}, "sites": [["In", "16c", 0, 0, 0], ["Ru", "16d", 0.5, 0.5, 0.5], ["O", "8a", 0.125, 0.125, 0.125], ["O", "48f", 0.412, 0.125, 0.125]], "relaxed_in": "r²SCAN", "starting_structure": "a calculated one from the Alexandria database"}, "ground_state": {"method": "r²SCAN", "program": "dft", "energy_above_hull_meV_per_atom": 49, "magnetic_order": "antiferromagnetic", "kind_of_order_is_decided_in_this_method": false}, "notes_on_the_results": {"notes": ["Every transition is moved up by 1.47 eV, which makes the least direct gap 1.91 eV, as in HSE06. The band gap in HSE06 is 1.59 eV, and without phonons nothing is absorbed between the two.", "The transition across r²SCAN's least direct gap, at X, is forbidden or nearly so: its Kane energy 2|p|²/m is under 0.01 eV. The first transition at that point whose mean Kane energy is 1 eV or more lies 2.88 eV higher.", "Up to 9 eV, the mean ε₂, smoothed, has 5 peaks, of which the lowest in energy and the most prominent are 6.5 at 2.3 eV, 4.8 at 3.4 eV, 9.3 at 5.2 eV and 8.3 at 7.5 eV.", "Light of 589 nm lies above the direct gap, so the index there is the real part of a complex one, which we haven't tested and which can change fast with the wavelength. The mean index doesn't rise from 656 nm to 486, where it is 3.31 and 2.51, so it has no Abbe number.", "Sunlight (AM1.5G) offers 25.8 mA/cm² above the band gap of 1.59 eV, of which a film 500 nm thick on a mirror, with no reflection at its front, absorbs 16.5 by direct transitions. With only the radiative loss of a perfect absorber with that gap, a film's efficiency would be 19.4%. With so indirect a gap a real film also absorbs with a phonon's help, as silicon does, and could be far more efficient. That is as uncertain as the absorption near the edge.", "The shift exceeds the gap that it corrects, so the strength of the absorption near the edge is uncertain. Where that absorption is strong, the index is uncertain too, even at long wavelengths. In a magnet one shift for all transitions is crude, and those within an ion's own shell, which colour many such crystals, are missing. Its magnetic order, with its orbitals, has less symmetry than the given structure, and so adds to any difference between polarisations. Domains, or warmth, would average that part out.", "The order of its spins splits polarisations that the given structure makes alike, so the spread of the onsets is unsure, and the birefringence may owe something to that order.", "HSE06 can hold up moments and open a false gap in a compound of a 4d or 5d metal that is really a metal, as many ruthenates and molybdates are.", "The remaining notes are on the crystal's structure and ground state.", "The magnetic order is undecided, since the states that were compared may fill their orbitals differently.", "In its magnetic order, a distortion shifts atoms by up to 0.02 Å, which is averaged out in the structure that is given.", "Without a U, the gap in r²SCAN of a compound with moments on an open d shell can be several times too narrow.", "The ground state leaves out spin–orbit coupling, which is strong on Ru, and can change or remove the moments, and with them the order and any gap."]}, "run_times": {"this_property": ["HSE06 single point with band energies (22 atoms, 3×3×3 k-mesh, bands at 5 k-points, spin-polarised): 79 s on 16 vCPUs (AMD EPYC).", "r²SCAN single point with independent-particle optics, 2 runs (22 atoms, 432 k-points, spin-polarised): 69 s (1 k-point for the optics, 46 empty bands) and 14 min (78 empty bands) on 16 vCPUs (AMD EPYC).", "Together these used 4.4 vCPU-hours."]}}